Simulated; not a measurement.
{"film": "amorphous InGaZnO₄ of low density (4.75 g/cm³)", "defect": "one H in an oxygen vacancy", "method": "Plane-wave PAW DFT in VASP 6.6.1, with the potentials In_d, Ga_d_GW, Zn, O and H, at 450 eV, in a periodic amorphous cell of about 72 metal atoms, made self-consistent at the one k-point (¼, ¼, ¼). Each run begins with a rough one in PBEsol, which in a charged cell gives a BRMIX warning, as it starts from neutral atoms. Every run is a single point at a structure that r²SCAN relaxed in our DFT code, in a cell that a learned potential had quenched. A defect's structure is a minimum from a search about one site. It needn't be the lowest there, nor its charge the stable one. The cell has one defect for about 100 O, and a uniform background cancels any charge. Its O are matched to the perfect film's by the least movement, which also names any vacant site, and a distance from the defect is from the nearest of that site and its H. r²SCAN and LAK are meta-GGAs, and HSE06 is a screened hybrid. A quadrupole coupling, as NMR sees it, is C_Q = eQV_zz/h, where V_zz is the largest principal value in size of the electric field gradient at the nucleus, with the atoms at rest and no spin. η is that tensor's asymmetry, from 0 to 1, and near 1 the sign of C_Q means little. Q is 2.85783 for ²H, −25.58 for ¹⁷O, 772 for ¹¹⁵In, 107 for ⁷¹Ga and 122 for ⁶⁷Zn, in mb (Pyykkö, Mol. Phys. 116, 1328, 2018), the last good to 8%. The cores are frozen, so their polarisation is left out. The atoms described are any H, any hydroxyl's O, the nearest metal to any H on metal and, where electrons are trapped, the nearby metal or pair of metals whose spheres gain most s electrons in r²SCAN. Beside an H, those must also match the metals that hold the electrons in our DFT code. If that leaves no O or no metal, the most changed one is added, which is that within 4 Å whose 1s level the defect moves most, up or down. In, Ga and Zn count as bonded to O within 2.65, 2.35 and 2.5 Å, and to H within 2.45, 2.2 and 2.25, and H to O within 1.3.", "film's_making": "The film is modelled by 8 cubic, periodic and stoichiometric cells of 168 atoms, with no surface and no hydrogen of their own. A learned potential cooled each from a melt, at 10 K/ps from 1,900 to 700 K, in a swollen box that it then released, which left it less dense, with wider voids. r²SCAN relaxed the cells to zero pressure, though a cube keeps a shear stress of about 1 GPa, and aged them: it put a vacancy (neutral, and +2) or a proton at each O, or a hydride beside each metal atom, relaxed, undid that and relaxed again, and kept any form that was over 0.04 eV lower with no O–O or metal–metal bond. A wider search can still find lower ones. A sputtered or ALD film isn't made so, and its structure may differ.", "known_errors": "Against PySCF's r²SCAN with all electrons in 11 small molecules, the gradients at In, Ga and Zn were on average 10 to 12% too small with the usual potentials, and 2 to 4% with semicore ones, which free the next s and p shells. With either they were about 4% too small at O, and 3% too large at H. In four cells of amorphous InGaZnO₄, semicore potentials raised In's by 10%, Ga's by 9% and Zn's by 4%. No value here is corrected for that. In five defects' cells with the usual potentials, a cutoff of 600 eV or four k-points moved an element's in r²SCAN by under 1% on average. No larger cell was tried, and no second code has repeated a film.", "lab_check": "Against seven measured couplings of Zn, Ga and O in crystalline oxides and hydroxides, r²SCAN's median miss was 20%, which misses our bar of 15%, LAK's 20% and HSE06's 18%. r²SCAN's were 20 to 26% too small at three Ga, 43% at the one Zn, and up to 17% too large at three O. With semicore potentials, which we tried afterwards, its median miss was 18%. We found none at In or H, or in a film.", "series": "Quadrupole couplings: single H atoms in oxygen vacancies in amorphous InGaZnO₄ of low density (4.75 g/cm³)", "cell": {"name": "cell 3, site 133", "atoms_with_no_defect": "In24 Ga24 Zn24 O96", "side_Å": 13.65, "film's_density_g/cm³": 4.75}, "charge": "−1", "hydrogen_is": "H on metal", "metals_about_the_vacant_site_in_the_perfect_film": "Ga2Zn", "atoms_within_4_Å_of_the_defect_or_described_below,_by_their_numbers_in_this_cell,_xyz_in_Å": "the vacant site: -0.13 -0.21 0.06; H 167: 0.00 0.00 0.00; Ga 40: 0.15 0.96 1.29; Zn 62: 1.00 -1.34 -0.49; O 129: 0.18 -2.74 0.70; O 107: -1.40 1.89 1.36; O 132: 1.64 2.03 0.93; O 158: 2.69 -0.46 -0.68; O 72: -2.03 -0.85 2.08; O 154: 0.13 -2.05 -2.11; O 161: 0.60 0.00 2.83; Ga 33: -1.79 -2.39 1.02; O 153: -2.51 -1.86 -0.66; Ga 37: -1.70 -2.36 -2.24; In 2: 3.44 0.95 0.64; In 12: -3.21 0.89 2.01; In 17: -1.77 -4.14 3.09", "about_this_form": ["Its H is bonded as at charge +1, and metals nearby trap the two further electrons. Except in Ga-rich films with no In, such forms nearly always lie over their site's form at +1 in HSE06, even with the Fermi level at the conduction edge."], "nuclei": [{"nucleus": "²H of atom 167", "is": "an H on metal", "neighbours_(and_how_many_O_each_metal_has)": "Ga at 1.61 Å (3 O), Zn at 1.74 Å (3 O); nearest O at 2.71 and 2.78 Å", "C_Q_MHz": {"r²SCAN": 0.08, "LAK": 0.083, "HSE06": 0.083}, "η": {"r²SCAN": 0.24, "LAK": 0.24, "HSE06": 0.24}}, {"nucleus": "¹⁷O of atom 129", "is": "the most changed O within 4 Å", "neighbours_(and_how_many_O_each_metal_has)": "Zn at 2.01 Å (3 O), Ga at 2.03 Å (3 O), In at 2.16 Å (5 O), In at 2.40 Å (6 O)", "from_the_defect_Å": 2.63, "in_the_perfect_film": "Ga at 1.85 Å (4 O), In at 2.07 Å (5 O), In at 2.30 Å (6 O)", "moved_from_there_Å": 0.41, "in_the_perfect_film_in_r²SCAN": {"C_Q_MHz": 4.82, "η": 0.76}, "C_Q_MHz": {"r²SCAN": 2.42, "LAK": 2.31, "HSE06": 2.46}, "η": {"r²SCAN": 0.08, "LAK": 0.1, "HSE06": 0.16}}, {"nucleus": "⁷¹Ga of atom 40", "is": "the nearest metal to an H on metal", "neighbours": "O at 1.81, 1.87 and 1.87 Å; H at 1.61 Å; nearest metal Zn at 3.03 Å", "from_the_defect_Å": 1.61, "in_the_perfect_film": "O at 1.81, 1.83, 1.85 and 1.88 Å; nearest metal Ga at 3.05 Å", "moved_from_there_Å": 0.1, "in_the_perfect_film_in_r²SCAN": {"C_Q_MHz": -8.9, "η": 0.95}, "C_Q_MHz": {"r²SCAN": 10.9, "LAK": 10.8, "HSE06": 11.0}, "η": {"r²SCAN": 0.8, "LAK": 0.82, "HSE06": 0.88}}, {"nucleus": "⁷¹Ga of atom 33", "is": "a metal with a share of the trapped electrons", "neighbours": "O at 1.89, 1.90 and 2.03 Å; nearest metal In at 2.71 Å", "from_the_defect_Å": 2.91, "in_the_perfect_film": "O at 1.84, 1.85, 1.85 and 1.86 Å; nearest metal Zn at 3.01 Å", "moved_from_there_Å": 1.04, "s_electrons_gained_in_r²SCAN": 0.12, "in_the_perfect_film_in_r²SCAN": {"C_Q_MHz": -4.1, "η": 0.5}, "C_Q_MHz": {"r²SCAN": 17.8, "LAK": 18.5, "HSE06": 18.6}, "η": {"r²SCAN": 0.89, "LAK": 0.98, "HSE06": 0.95}}, {"nucleus": "¹¹⁵In of atom 17", "is": "a metal with a share of the trapped electrons", "neighbours": "O at 2.15, 2.22, 2.23 and 2.23 Å; nearest metal Ga at 2.71 Å", "from_the_defect_Å": 5.23, "in_the_perfect_film": "O at 2.11, 2.12, 2.14, 2.16 and 2.20 Å; nearest metal Zn at 2.97 Å", "moved_from_there_Å": 0.73, "s_electrons_gained_in_r²SCAN": 0.07, "in_the_perfect_film_in_r²SCAN": {"C_Q_MHz": 290, "η": 0.64}, "C_Q_MHz": {"r²SCAN": 118, "LAK": 110, "HSE06": 119}, "η": {"r²SCAN": 0.93, "LAK": 0.95, "HSE06": 0.91}}], "other_atoms_within_4_Å": {"columns": "the atom (and its neighbours), its distance from the defect in Å, C_Q in MHz in the perfect film in r²SCAN, the same here in r²SCAN, LAK and HSE06, and η here in r²SCAN", "rows": ["Zn 62 (3 O and 1 H, was 3 O) 1.69 51.6 -22.5 -22.6 -23.4 0.62", "O 107 (InGa2) 2.72 5.29 5.05 4.60 5.27 0.72", "O 132 (In2Ga) 2.78 4.84 4.73 4.32 4.95 0.50", "O 158 (InZn2) 2.81 4.70 5.63 5.23 5.78 0.12", "O 72 (In2Ga) 2.84 5.12 5.52 5.17 5.76 0.39", "O 154 (Ga2Zn) 2.86 4.60 4.67 4.37 4.82 0.57", "O 161 (InGa2) 2.88 5.74 5.68 5.26 5.94 0.41", "O 153 (Ga2Zn) 2.98 5.82 6.06 5.60 6.25 0.31", "Ga 37 (4 O) 3.51 -11.2 10.5 10.6 10.9 0.87", "In 2 (6 O) 3.63 -238 -227 -223 -241 0.92", "In 12 (6 O) 3.80 98 109 108 115 0.27"]}, "run_times": ["r²SCAN ground state, with core levels and field gradients, in VASP, 2 runs (168 atoms): 748 to 928 s each on 16 vCPUs (AMD EPYC, Intel Xeon).", "LAK ground state, with core levels and field gradients, in VASP (168 atoms): 1,382 s on 16 vCPUs (AMD EPYC).", "HSE06 ground state, with core levels and field gradients, in VASP (168 atoms): 3,277 s on 16 vCPUs (Intel Xeon)."]}